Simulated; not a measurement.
{"formula": "La3Mg2Pt3", "space_group": "P6_3/mcm", "property": "electric field gradients and quadrupole couplings", "method": {"name": "r²SCAN", "program": "dft", "known_error": "These runs use's own PAW data, which differ from the ground state's."}, "notes": ["The gradients are for atoms at rest. Vzz is the tensor's principal value of largest size. A coupling is the size of eQVzz/h, for the isotope's tabulated quadrupole moment Q (Stone, IAEA, INDC(NDS)-0833, 2021).", "Spin–orbit coupling is left out, which can move the gradients at and beside Pt. In our tests it moved some heavy elements' by next to nothing, and Bi's in Bi₂Se₃ by over half.", "We haven't compared a gradient at Pt with measurement, so the known error doesn't cover it."], "caution": "Some of these results are doubtful; see the notes after them.", "structure": {"cell": {"a": 8.589, "c": 6.029}, "sites": [["La", "6g", 0.2732, 0, 0.25], ["Mg", "4d", "1/3", "2/3", 0], ["Pt", "6g", 0.6063, 0, 0.25]], "relaxed_in": "r²SCAN", "starting_structure": "a calculated one from the Alexandria database"}, "values": {"sites": {"La": {"Vzz_1e21_V_per_m2": 8.11, "asymmetry": 0.71, "isotope": "139La", "quadrupole_coupling_size_MHz": 40.4, "highest_NQR_line_MHz": 8.19}, "Mg": {"Vzz_1e21_V_per_m2": -0.13, "asymmetry": 0.0, "isotope": "25Mg", "quadrupole_coupling_size_MHz": 0.64, "highest_NQR_line_MHz": 0.192}, "Pt": {"Vzz_1e21_V_per_m2": 29.2, "asymmetry": 0.1, "Vzz_axis": "at right angles to c (towards a neighbouring La)"}}}, "ground_state": {"method": "r²SCAN", "program": "dft", "energy_above_hull_meV_per_atom": 61, "magnetic_order": "none"}, "notes_on_the_results": {"notes": ["Among the atoms of Pt, Vzz lies along 3 different directions.", "By Löwdin's projections in the DFT code, Pt's d orbitals hold 9.10 electrons, and dxy + dx²−y² − (dxz + dyz)/2 − dz² is +0.08, with z along the axis of Vzz. These counts move charge from anions to cations, so they compare only between sites with like neighbours, and to about 0.03 electron. A positive imbalance makes Vzz more positive, but uneven p orbitals, which aren't counted, often outweigh it.", "The gradient at Pt is what is left of large parts that cancel.", "At La and Mg, a coarser mesh of k-points may change the gradient by up to a quarter, or by 0.04 × 10²¹ V/m² where it is small."]}, "run_times": {"this_property": ["r²SCAN single point with electric field gradients (16 atoms, 704 k-points): 1.7 min on 4 vCPUs (Intel Xeon).", "r²SCAN single point with electric field gradients on a coarser k-mesh as a check (16 atoms, 288 k-points): 2.1 min on 4 vCPUs (Intel Xeon).", "r²SCAN single point (16 atoms, 288 k-points): 95 s on 4 vCPUs (Intel Xeon).", "Together these used 21 vCPU-minutes."]}}